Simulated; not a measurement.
{"formula": "Mg2InSbN4", "space_group": "Pmn2_1", "property": "Seebeck coefficient against doping and temperature", "of": {"carriers": "holes"}, "method": {"name": "Boltzmann equation at a constant relaxation time, on HSE06's bands with spin–orbit coupling", "program": "The DFT code and BoltzTraP2 26.3.1", "known_error": "In our only tests with gaps over 1 eV in r²SCAN, on three oxides and TiCoSb, whose gaps reach 2.2 eV, it fell short of all 14 measured coefficients, typically by a third. Our tests had bands that were fitted to HSE06's levels at fewer k-points."}, "notes": ["Each mass is that of one parabolic band with as many holes and the same conductivity or Seebeck coefficient.", "The values without an axis are for grains of all orientations side by side.", "While one sign of carrier conducts, the coefficient depends on how the relaxation time changes with energy, and not on its length. The second set of values has scattering in proportion to the density of states, which in doped crystals missed measurements by more, nearly always falling short, and sometimes had the wrong sign.", "Doping only moves the Fermi level in the static crystal's bands, which is crude at 10²¹ per cm³. Phonon drag and polarons are left out, and whether the crystal can be so doped or so heated isn't calculated.", "The remaining notes are on the crystal's structure and ground state.", "The gap in r²SCAN is typically 20 to 30% too narrow, by our tests."], "caution": "Some of these results are doubtful; see the notes after them.", "values": {"net_doping_per_cm3": [1e+18, 1e+19, 1e+20, 1e+21], "seebeck_coefficient_microvolt_per_K": {"300 K": [555, 360, 191, 102], "600 K": [712, 515, 324, 164], "900 K": [785, 587, 391, 207]}, "seebeck_coefficient_with_scattering_by_density_of_states_microvolt_per_K": {"300 K": [467, 271, 93, 38], "600 K": [593, 395, 206, 75], "900 K": [674, 476, 282, 117]}, "seebeck_coefficient_by_axis_microvolt_per_K": {"a": {"300 K": [620, 424, 247, 117], "600 K": [753, 555, 360, 179], "900 K": [808, 609, 412, 220]}, "b": {"300 K": [604, 409, 233, 111], "600 K": [743, 545, 351, 174], "900 K": [802, 604, 407, 217]}, "c": {"300 K": [527, 332, 160, 86], "600 K": [679, 481, 292, 146], "900 K": [760, 562, 367, 190]}}, "conductivity_over_relaxation_time_1e18_per_ohm_m_s": {"300 K": [0.022, 0.21, 1.8, 13], "600 K": [0.015, 0.14, 1.4, 12], "900 K": [0.012, 0.12, 1.1, 10]}, "conductivity_over_relaxation_time_by_axis_1e18_per_ohm_m_s": {"a": {"300 K": [0.011, 0.11, 1.2, 12], "600 K": [0.012, 0.12, 1.2, 12], "900 K": [0.011, 0.11, 1.1, 11]}, "b": {"300 K": [0.0098, 0.098, 0.98, 9.6], "600 K": [0.0093, 0.093, 0.93, 9.0], "900 K": [0.0083, 0.083, 0.83, 7.9]}, "c": {"300 K": [0.044, 0.43, 3.3, 17], "600 K": [0.023, 0.22, 2.1, 15], "900 K": [0.016, 0.16, 1.5, 13]}}, "fermi_level_below_the_valence_band_top_eV": {"300 K": [-0.1, -0.04, 0.03, 0.14], "600 K": [-0.28, -0.17, -0.04, 0.11], "900 K": [-0.5, -0.32, -0.14, 0.06]}, "conductivity_mass_in_electron_masses": {"300 K": [1.3, 1.3, 1.5, 2.2], "600 K": [1.9, 1.9, 2.0, 2.3], "900 K": [2.4, 2.4, 2.5, 2.7]}, "seebeck_mass_in_electron_masses": {"300 K": [1.6, 1.6, 1.9, 3.7], "600 K": [2.7, 2.7, 2.9, 3.5], "900 K": [3.2, 3.2, 3.2, 3.4]}, "highest_power_factor_over_relaxation_time_1e10_W_per_m_K2_s": {"300 K": 13, "600 K": 32, "900 K": 45}, "doping_at_that_power_factor_per_cm3": {"300 K": 1e+21, "600 K": 1e+21, "900 K": 1e+21}, "seebeck_coefficient_at_that_power_factor_microvolt_per_K": {"300 K": 102, "600 K": 164, "900 K": 207}, "gap_of_these_bands_eV": 2.24}, "structure": {"cell": {"a": 6.831, "b": 5.943, "c": 5.486}, "sites": [["Mg", "4b", 0.2492, 0.167, 0], ["In", "2a", 0, 0.3351, 0.4989], ["Sb", "2a", 0, 0.6701, 0.9952], ["N", "2a", 0, 0.349, 0.1022], ["N", "2a", 0, 0.6779, 0.632], ["N", "4b", 0.2355, 0.8337, 0.1177]], "relaxed_in": "r²SCAN", "starting_structure": "a calculated one from the Alexandria database"}, "ground_state": {"method": "r²SCAN", "program": "dft", "energy_above_hull_meV_per_atom": 7, "magnetic_order": "none"}, "notes_on_the_results": {"notes": ["HSE06's levels were calculated at every k-point. A rough fit to them, from r²SCAN's bands, served only to choose the first of those k-points.", "The bands have a gap of 2.24 eV, against a gap of 1.54 eV in r²SCAN with spin–orbit coupling.", "Within 0.3 eV of their top, the valence bands have maxima at Γ (one valley), at Γ (one valley, 0.07 eV lower) and at Γ (one valley, 0.11 eV lower).", "The sums count the calculated bands' states within 1.2 eV of the band edges, with BoltzTraP2's limit on the Fermi function's argument (fd._FD_XMAX) set to 60. For the second set, our script finds the mean squared velocity at each energy in bins of 0.005 meV, on up to eight randomly shifted k-meshes.", "BoltzTraP2 interpolated the bands from 119 k-points that symmetry leaves distinct, and misses further points near the edges by about 2 meV. As a check, the sums were repeated with those further points in the interpolation, with other random shifts. That changes the given tables of Seebeck coefficients and conductivities by 1% or less, with a coefficient's size taken as at least 86 μV/K and at most 500.", "The highest power factor is sought among the dopings of 10¹⁷ to 10²¹ per cm³ that give the coefficient the carriers' own sign, and leave the Fermi level within 0.5 eV of the gap. At 300, 600 and 900 K it is still rising at one of those limits."]}, "run_times": {"this_property": ["r²SCAN+SOC single point with band energies, 6 runs (16 atoms, 48 k-points): from 18 s (bands at 4 k-points) to 41 s (bands at 72 k-points) on 16 vCPUs (AMD EPYC), summing to 2.7 min.", "Gaussian-process model of a hybrid's correction to the bands, 3 runs: 2 s each on 4 vCPUs (AMD EPYC), summing to 6 s.", "HSE06+SOC single point with band energies, 5 runs (16 atoms, 3×3×3 k-mesh, light settings): from 3.1 min (bands at 9 k-points) to 35 min (bands at 80 k-points) on 16 vCPUs, summing to 74 min.", "BoltzTraP2, band interpolation and Boltzmann transport, 2 runs (16 atoms, 20 bands): 42 s (139 irreducible k-points) and 49 s (119 irreducible k-points) on 4 vCPUs (AMD EPYC).", "BoltzTraP2, band interpolation and search for valleys (16 atoms, 20 bands, 119 irreducible k-points): 11 s on 4 vCPUs (AMD EPYC).", "Together these used 21 vCPU-hours."]}}